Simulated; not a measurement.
{"formula": "C2H8CdCl3N", "space_group": "P2_1/c", "property": "band gap under pressure", "method": {"name": "r²SCAN+rVV10, from cells of slightly less and more volume with the shape and atoms relaxed, at 0 K", "program": "dft", "known_error": "In our tests of r²SCAN on nine mostly stiff crystals without moments, the gap's dE/d ln V was on average 1.0 eV from the measured one and its dE/dP 7 meV per GPa, though a soft crystal's error per GPa can be many times that."}, "notes": ["Its molecules, chains or layers are only weakly bound to one another, so the modulus, and any slope per GPa, is rough.", "The remaining notes are on the crystal's structure and ground state.", "The gap in r²SCAN+rVV10 is typically 20 to 30% too narrow, by our tests."], "values": {"gap_slope_with_pressure_meV_per_GPa": 76.3, "gap_slope_with_log_volume_eV": -1.2, "least_direct_gap_slope_with_log_volume_eV": -1.2, "hydrostatic_bulk_modulus_GPa": 15.7}, "structure": {"cell": {"a": 8.474, "b": 13.033, "c": 6.676, "beta": 98.38}, "sites": [["N", "4e", 0.2227, 0.0567, 0.1819], ["H", "4e", 0.1133, 0.035, 0.4412], ["H", "4e", 0.1183, 0.0769, 0.0921], ["H", "4e", 0.1895, 0.1606, 0.412], ["H", "4e", 0.2368, 0.5211, 0.6659], ["H", "4e", 0.3232, 0.0568, 0.4879], ["H", "4e", 0.3435, 0.1926, 0.129], ["H", "4e", 0.3569, 0.0925, 0.9494], ["H", "4e", 0.4683, 0.0847, 0.1979], ["Cd", "4e", 0.2003, 0.7414, 0.0234], ["C", "4e", 0.2114, 0.0789, 0.3973], ["C", "4e", 0.3577, 0.1105, 0.1085], ["Cl", "4e", 0.0126, 0.1677, 0.7789], ["Cl", "4e", 0.1949, 0.5963, 0.2878], ["Cl", "4e", 0.4035, 0.6615, 0.8088]], "relaxed_in": "r²SCAN+rVV10", "starting_structure": "a calculated one from the Materials Project"}, "ground_state": {"method": "r²SCAN+rVV10", "program": "dft", "energy_above_hull_meV_per_atom": 62, "band_gap_eV": 4.8, "magnetic_order": "none"}, "notes_on_the_results": {"notes": ["With 2% less and more volume (steps of 0.02 in ln V), and the shape and atoms relaxed, the pressure changes by +0.34 and −0.29 GPa, which is a bulk modulus of 15.7 GPa. Each 1% of volume changes a by 0.66%, b by 0.33% and c by 0.06%, and the angles too.", "The r²SCAN+rVV10 gap changes by +26 meV when squeezed and by −22 meV when stretched, so dE/d ln V is −1.20 eV and dE/dP is 76.3 meV per GPa.", "The gap stays direct, so the least direct gap has nearly the same slope."]}, "run_times": {"this_property": ["r²SCAN+rVV10 relaxation in a fixed cell, 9 runs (60 atoms, 60 k-points): from 20 s (1 step) to 51 s (7 steps) on 16 vCPUs, summing to 5.3 min.", "r²SCAN+rVV10 single point with band energies, 3 runs (60 atoms, 20 k-points, bands at 39 k-points): 15 to 21 s each on 16 vCPUs, summing to 52 s.", "Together these used 99 vCPU-minutes."]}}